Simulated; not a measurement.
{"formula": "Ga7AlAs8", "space_group": "F-43m", "property": "a dopant's or impurity's charge states, levels and formation energy", "of": {"defect": "Sb on As's site", "site": ["As", "16e", 0.875, 0.875, 0.875]}, "series": ["Guests on As's site in Ga7AlAs8 (F-43m)", "Sb on As's site in different crystals"], "results": {"r²SCAN": {"method": {"name": "r²SCAN supercell at one k-point, searched from several starting structures in PBEsol, corrected for its size, and set against HSE06's band edges, with the energies of the states that are stable or nearly so from a larger supercell of 128 atoms at four k-points", "program": "VASP 6.6.1 for the supercells and the alignment of the band edges, and our DFT code for the host's permittivities, gap in HSE06 and competing phases, with our own scripts for the search, the relaxations and the size correction", "known_error": "As it's run here, against 16 measured levels of s and p elements on a site (12 in Si or Ge), this method was 0.09 eV off on average, or 7% of the gap (34% at worst), where guessing mid-gap is 31% off. That passed our mark. It gave no value for 2 more. The tests of the method as it's run here weren't blind: the calculation, and our rules for which values count, were refined after results on those cases had been seen, though nothing was fitted to them. Formation energies were checked only for 8 interstitial 3d metals in Si, and were 0.43 eV (16%) from measured ones on average, and mostly too low.", "formation_energies": "They are VASP's, all lowered by 0.01 eV, which is our DFT code's difference from it on single points at a charge of 0, each with its own elements. That is because VASP's PAW files here are lighter."}, "values": {"host_band_gap_in_HSE06_eV": 1.48, "stable_charges": [0], "transition_levels": [], "formation_energy_with_fermi_level_at_valence_band_top_eV": {"0": 0.24}, "formation_energy_with_fermi_level_in_mid_gap_eV": 0.24, "growth_for_these_energies": {"favours_the_defect": "most", "chemical_potentials_from_elements_at_0_K_eV": {"Sb": 0.0, "As": -0.43}, "in_equilibrium_with": ["solid GaSb from the Materials Project", "solid GaAs from the Materials Project"]}}, "bader_charges": {"method": "Bader's partition of r²SCAN's density in our DFT code, on VASP's structures and spins, in units of e. They are usually much smaller than formal charges.", "by_the_cell's_charge": {"0": {"guest": -0.43, "atom_that_it_replaces": -0.77, "nearest_neighbours": [{"element": "Ga", "count": 4, "mean_charge": 0.68, "in_the_perfect_crystal": 0.77}]}}}, "second_code": {"method": "Our DFT code repeated the stable states in r²SCAN as single points on VASP's structures and spins, with its own PAW files and its own energies of the elements. It then searched each for a lower electronic state, with the spin free and the atoms held. The structures, the band edges, any change in a larger supercell and any hydrogen-like estimate are taken from the first calculation, so those aren't checked.", "formation_energy_from_the_elements_in_mid_gap": {"VASP_eV": 0.68, "dft_eV": 0.67, "difference_as_percent": -1.5}, "search_by_charge": {"0": "It found no state more than 0.05 eV lower."}}}, "HSE06": {"method": {"name": "HSE06 supercell at one k-point, with the atoms relaxed from where r²SCAN left them after a search in PBEsol, and corrected for its size, with r²SCAN's changes of energy in a larger supercell of 128 atoms at four k-points", "program": "Our DFT code, after the semilocal runs in VASP 6.6.1, with our own scripts for the search, the relaxations and the size correction", "known_error": "As it's run here, against 18 measured levels of s and p elements on a site (13 in Si or Ge), this method was 0.08 eV off on average, or 9% of the gap (36% at worst), and mostly too high, where guessing mid-gap is 32% off. That passed our mark. The tests of the method as it's run here weren't blind: the calculation, and our rules for which values count, were refined after results on those cases had been seen, though nothing was fitted to them."}, "values": {"host_band_gap_eV": 1.48, "stable_charges": [0], "transition_levels": []}}, "DD-RSH-CAM": {"method": {"name": "DD-RSH-CAM supercell at one k-point, with the atoms relaxed from where r²SCAN left them after a search in PBEsol, and corrected for its size, with r²SCAN's changes of energy in a larger supercell of 128 atoms at four k-points", "program": "Our DFT code, after the semilocal runs in VASP 6.6.1, with our own scripts for the search, the relaxations and the size correction", "known_error": "As it's run here, against 16 measured levels of s and p elements on a site (13 in Si or Ge), this method was 0.10 eV off on average, or 10% of the gap (42% at worst), and mostly too high, where guessing mid-gap is 31% off. That passed our mark. It gave no value for 2 more. The tests of the method as it's run here weren't blind: the calculation, and our rules for which values count, were refined after results on those cases had been seen, though nothing was fitted to them."}, "values": {"host_band_gap_eV": 1.71, "stable_charges": [0], "transition_levels": []}}}, "agreement": "The functionals r²SCAN, HSE06 and DD-RSH-CAM agree that this defect stays neutral, with no donor or acceptor level. These results aren't independent: the hybrids start from r²SCAN's structures and spins, or from each other's, and try no other charge, and r²SCAN takes HSE06's band edges.", "formation_energy_from_the_elements_in_mid_gap": {"about": "The guest comes from its element at 0 K, and any atom that it replaces returns to its own, so no compound limits their chemical potentials. The Fermi level is in the middle of HSE06's gap, and each method has its own lowest charge there. The elements have r²SCAN's structures and magnetic orders in each method, but for weak moments and moves worth under 0.05 eV, and any change that r²SCAN found in a larger supercell is added in each. Unless it's noted otherwise, the r²SCAN and rev-vdW-DF2 values are VASP's, shifted by our DFT code's difference from it on single points in r²SCAN. The HSE06 value comes from the same code and supercells as its levels, with no dispersion forces. The rev-vdW-DF2 value comes from single points in VASP on r²SCAN's structures and spins, at each charge within 0.5 eV of the lowest in r²SCAN. HSE06's and rev-vdW-DF2's formation energies haven't been checked against measurements.", "r²SCAN": {"program": "VASP, shifted towards our DFT code", "charge": 0, "energy_eV": 0.67}, "HSE06": {"program": "our DFT code", "charge": 0, "energy_eV": 0.68, "by_charge_with_fermi_level_at_valence_band_top_eV": {"0": 0.68}}, "rev-vdW-DF2": {"program": "VASP, shifted towards our DFT code", "charge": 0, "energy_eV": 0.75}, "agreement": {"on_the_sign": "they agree", "spread_eV": 0.08, "spread_as_percent_of_the_mean_size": 11}}, "explaining_quantities": {"about": "These are for the first supercell, and the charges that came out stable, except those whose energy is only an estimate. Each functional relaxes from the last one's structure, and stops once it's predicted to gain under 8 meV more (16 in r²SCAN, after its first step), so distances may be a few hundredths of an Å off its own minimum, or still the last one's. One k-point can split bonds that should be equal, by as much as 6% for a soft centre in a narrow gap, and so a splitting of that size doesn't show a real distortion. A guest's move off its site may be false too. Orbitals are Kohn–Sham ones at the supercell's one k-point, which misses the band edges, and count from that functional's own valence-band top with no correction for the cell's charge, so they aren't transition levels. The nearest atoms needn't all be bonded.", "host_band_edges_on_r²SCAN's_structure_with_the_mean_potentials_aligned": {"r²SCAN": {"valence_band_top_eV": 0.0, "conduction_band_bottom_eV": 1.06}, "HSE06": {"valence_band_top_eV": -0.17, "conduction_band_bottom_eV": 1.31}}, "host_static_permittivity_in_r²SCAN_principal_values": [13.1, 13.1, 13.1], "r²SCAN": {"moments_and_shares": "within VASP's atomic spheres", "nearest_atoms_of_the_replaced_atom_Å": {"Ga": [2.45, 2.46, 2.46, 2.46]}, "by_charge": {"0": {"no_atom_moved_in_this_functional": true, "nearest_atoms_Å": {"Ga": [2.58, 2.58, 2.58, 2.58]}, "guest_off_its_site_Å": 0.0, "largest_move_of_a_host_atom_Å": 0.13, "the_cell's_moment_μB": 0, "highest_filled_orbital": {"eV": -0.15, "percent_on_the_guest": 5}, "lowest_empty_orbital": {"eV": 1.57, "percent_on_the_guest": 1}}}}, "HSE06": {"moments_and_shares": "Hirshfeld's and Voronoi's, in our DFT code", "nearest_atoms_of_the_replaced_atom_Å": {"Ga": [2.45, 2.46, 2.46, 2.46]}, "by_charge": {"0": {"no_atom_moved_in_this_functional": true, "nearest_atoms_Å": {"Ga": [2.58, 2.58, 2.58, 2.58]}, "guest_off_its_site_Å": 0.0, "largest_move_of_a_host_atom_Å": 0.13, "the_cell's_moment_μB": 0, "highest_filled_orbital": {"eV": -0.18, "percent_on_the_guest": 5}, "lowest_empty_orbital": {"eV": 1.99, "percent_on_the_guest": 1}}}}, "DD-RSH-CAM": {"moments_and_shares": "Hirshfeld's and Voronoi's, in our DFT code", "nearest_atoms_of_the_replaced_atom_Å": {"Ga": [2.46, 2.46, 2.46, 2.46]}, "by_charge": {"0": {"no_atom_moved_in_this_functional": true, "nearest_atoms_Å": {"Ga": [2.58, 2.58, 2.58, 2.58]}, "guest_off_its_site_Å": 0.0, "largest_move_of_a_host_atom_Å": 0.13, "the_cell's_moment_μB": 0, "highest_filled_orbital": {"eV": -0.17, "percent_on_the_guest": 5}, "lowest_empty_orbital": {"eV": 2.11, "percent_on_the_guest": 1}}}}}, "structure": {"host": {"relaxed_in": "r²SCAN", "relaxed_by": "our DFT code", "cell": {"a": 11.34}, "sites": [["Ga", "4a", 0, 0, 0], ["Ga", "24g", 0.0002, 0.25, 0.25], ["Al", "4b", 0.5, 0.5, 0.5], ["As", "16e", 0.3751, 0.3751, 0.3751], ["As", "16e", 0.875, 0.875, 0.875]], "starting_structure": "an ordered model of a disordered alloy, made by putting other elements into a structure from the Materials Project or the Crystallography Open Database and relaxing it with the learned potential PET-OMat"}, "defect_in_r²SCAN": {"supercell_vectors_Å": [[0.0, 11.34, 0.0], [-11.34, 0.0, 0.0], [0.0, 0.0, 11.34]], "the_16_nearest_atoms_from_the_guest_by_charge_Å": {"0": [["Ga", 1.49, 1.49, 1.5], ["Ga", -1.49, -1.49, 1.49], ["Ga", 1.49, -1.49, -1.49], ["Ga", -1.49, 1.5, -1.49], ["As", 2.85, 2.85, 0.0], ["As", 2.86, 0.0, -2.85], ["As", 0.0, -2.86, -2.86], ["As", -2.86, 0.0, -2.85], ["As", 0.0, 2.86, -2.85], ["As", 0.0, -2.85, 2.86], ["As", 2.85, -2.87, 0.01], ["As", -2.86, 0.0, 2.86], ["As", -2.87, 2.85, 0.01], ["As", 2.86, 0.0, 2.86], ["As", 0.0, 2.86, 2.86], ["As", -2.86, -2.86, 0.01]]}}}, "notes": {"on all the methods": ["Charges from +2 to −2 were calculated, in a supercell of 64 atoms whose images lie 11.3 Å apart. There, at one mean-value k-point, away from Γ, VASP relaxed 41 defect structures with PBEsol, and then, with r²SCAN, the best at each charge that the defect held. A relaxation stops, often at its first step in the second functional, once it is predicted to gain under 4 meV more in the first or 8 meV in the second (16 after its first step), and that gain is counted. One that runs out of steps may have up to 50 meV left. The size correction (after Kumagai and Oba) uses a static permittivity of 13.1. Of the structures in PBEsol, 4 began from random distortions on the reported site, at a charge of 0. Where PBEsol left other forms near the best there, the lowest few were relaxed in r²SCAN too. That stage found no clearly lower state that is counted. Each of two sites of As had its own search through the charges. The numbers here are for the site As2, on which the defect costs least in r²SCAN, to within 0.1 eV, in mid-gap.", "At a charge of 0, it has 4 Ga at 2.58 Å, where As had 4 Ga at 2.46 Å.", "The levels on the other site are only for information, and are from r²SCAN's energies in the first supercell, counted from HSE06's valence-band top. On As1 it costs 0.09 eV more in mid-gap, and has no level in the gap.", "An electron that might trap itself beside it wasn't sought.", "Only the nearest neighbours are listed, so longer bonds may be left out.", "An element's sites are numbered in the order in which the structure lists them.", "Every value leaves out spin–orbit coupling, which in r²SCAN narrows the host's gap by 0.10 eV (10%).", "The host was relaxed with its symmetry kept. On a coarser k-mesh that both codes took, VASP's gap with the supercell's PAW files differs from our DFT code's in HSE06 by −0.015 eV (−1.0%), and in DD-RSH-CAM by −0.066 eV (−3.8%). The conduction-band bottom is set by our DFT code's gap, so depths below it from VASP's cells would change by as much against VASP's own.", "DD-RSH-CAM's share of exact exchange comes from the electronic permittivity in r²SCAN, and wasn't made self-consistent. Fitted to the screening in the random-phase approximation on r²SCAN's bands, its inverse range is 1.20 Å⁻¹.", "The search can still miss a lower structure. In 91 settled defects of a random sample, twelve further random starting structures at each charge that they held lowered the least energy at some Fermi level by over 0.1 eV in 11, in r²SCAN's first supercell. The median of those falls was 0.4 eV (17% of the gap), and the largest 1.9 eV. Counting unstable charges too, 27 of 424 states fell by over 0.1 eV. This record's values include no such further random structures.", "To scale any error here, 0.1 eV is 6.7% of this crystal's gap in HSE06. The tests and other runs of ours that the methods' notes cite mostly used earlier builds of the programs."], "on r²SCAN": ["Aligned by the mean electrostatic potential, HSE06's valence-band top lies 0.17 eV below r²SCAN's, and its conduction-band bottom 0.25 eV above r²SCAN's, whose gap is 1.06 eV with the supercell's settings. Unless it is said below, a deep level stays put while those edges move, so its depth changes by that edge's shift.", "With r²SCAN, VASP also relaxed the states that are stable or nearly so in a larger supercell, of 128 atoms whose images lie 16.0 Å apart, and corrected them likewise. That changed their energies by −0.01 eV at 0. In that cell they and the perfect crystal were last relaxed with four k-points in place of one, which by itself changed their energies by up to 0.01 eV. The results include those changes, while the structures are the first cell's. Any other charge takes the change of the nearest one that was repeated. Counting from the valence-band top, the first cell alone gave no level in the gap.", "The defect is neutral at every Fermi level, with no level in the gap.", "These energies put the crystal 2 meV per atom above its competing phases of other formulas, which is within the functional's error, so it is taken as level with them, which narrows the chemical potentials' range or fixes them.", "The chemical potentials rest on energies at 0 K in r²SCAN, by our DFT code, of the elements, the host and any competing phases, each relaxed within its symmetry and searched for lower magnetic states in small cells. Those phases were picked from lists of known and predicted crystals by earlier calculations and learned potentials' estimates, so one may have been missed. Unmeasured cells that seem to be only the host with a little of the guest weren't counted.", "The formation energy depends only on the difference between the two chemical potentials, and other pairs may give the same."], "on HSE06": ["Our DFT code then relaxed the perfect cell and one of the defect's structures in HSE06, on the same lattice. The perfect cell's atoms hardly moved. The valence-band top and the gap of 1.48 eV are HSE06's by our DFT code for the crystal's own cell, whose atoms were relaxed likewise, but on a k-mesh and with its symmetry kept. That hardly changed the gap.", "At each structure's end our DFT code searched for a lower electronic state, with the net spin free. The atoms were held in that search, so it can miss a state that is lower only once they have moved. For the states that count it found none more than 0.03 eV lower.", "With r²SCAN, VASP also relaxed the states that are stable or nearly so in a larger supercell, of 128 atoms whose images lie 16.0 Å apart, and corrected them likewise. That changed their energies by −0.01 eV at 0. In that cell they and the perfect crystal were last relaxed with four k-points in place of one, which by itself changed their energies by up to 0.01 eV. HSE06 wasn't run in that cell, and its energies at those charges are given the same changes. Any other charge takes the change of the nearest one that was repeated.", "The defect is neutral at every Fermi level, with no level found in the gap. No positive state was found to be stable in the gap. No negative state was found to be stable in the gap.", "Counting from the valence-band top, the study from r²SCAN's energies, in the same gap, has no level in the gap.", "The defect's own relaxation in HSE06 gained 0.00 eV at 0."], "on DD-RSH-CAM": ["Our DFT code then relaxed the perfect cell and one of the defect's structures in DD-RSH-CAM, on the same lattice. The perfect cell's atoms moved by up to 0.01 Å, which gained 0.00 eV, and the defect's structures were given the same moves beforehand. The valence-band top and the gap of 1.71 eV are DD-RSH-CAM's by our DFT code for the crystal's own cell, whose atoms were relaxed likewise, but on a k-mesh and with its symmetry kept. That hardly changed the gap. DD-RSH-CAM's share of exact exchange falls from 100% at short range to 9% at long range, which is the inverse of the crystal's electronic permittivity, and is half way between at 0.4 Å.", "At each structure's end our DFT code searched for a lower electronic state, with the net spin free. The atoms were held in that search, so it can miss a state that is lower only once they have moved. For the states that count it found none more than 0.03 eV lower.", "With r²SCAN, VASP also relaxed the states that are stable or nearly so in a larger supercell, of 128 atoms whose images lie 16.0 Å apart, and corrected them likewise. That changed their energies by −0.01 eV at 0. In that cell they and the perfect crystal were last relaxed with four k-points in place of one, which by itself changed their energies by up to 0.01 eV. DD-RSH-CAM wasn't run in that cell, and its energies at those charges are given the same changes. Any other charge takes the change of the nearest one that was repeated.", "The defect is neutral at every Fermi level, with no level found in the gap. No positive state was found to be stable in the gap. No negative state was found to be stable in the gap.", "Counting from the valence-band top, the study from r²SCAN's energies, in HSE06's gap of 1.5 eV, has no level in the gap.", "The defect's own relaxation in DD-RSH-CAM gained 0.00 eV at 0."]}, "run_times": ["HSE06 single point, with a search for lower states, in our DFT code (64 atoms): 180 s on 8 vCPUs (AMD EPYC).", "HSE06 relaxation, with a search for lower states, in our DFT code, 2 runs (64 atoms): 117 to 218 s each on 8 vCPUs (AMD EPYC).", "HSE06 band edges of the host in our DFT code, 2 runs (16 atoms): 17 to 40 s each on 16 vCPUs (AMD EPYC, Intel Xeon).", "HSE06 relaxation of the host's own cell in our DFT code (16 atoms): 37 s on 16 vCPUs (Intel Xeon).", "DD-RSH-CAM single point, with a search for lower states, in our DFT code (64 atoms): 259 s on 8 vCPUs (AMD EPYC).", "DD-RSH-CAM relaxation, with a search for lower states, in our DFT code, 2 runs (64 atoms): 169 to 296 s each on 8 vCPUs (AMD EPYC).", "DD-RSH-CAM band edges of the host in our DFT code (16 atoms): 20 s on 16 vCPUs (AMD EPYC).", "DD-RSH-CAM relaxation of the host's own cell in our DFT code (16 atoms): 61 s on 8 vCPUs (AMD EPYC).", "DD-RSH-CAM band edges of the host in our DFT code (16 atoms): 48 s on 8 vCPUs (AMD EPYC).", "HSE06 single point of a reference in our DFT code, 2 runs (2 atoms): 18 to 28 s each on 8 vCPUs (AMD EPYC).", "r²SCAN single point, with a search for lower states, in our DFT code, 2 runs (64 atoms): 52 to 120 s each on 8 vCPUs (AMD EPYC, Intel Xeon).", "r²SCAN single point of a reference in our DFT code, 2 runs (2 atoms): 5 s each on 8 vCPUs (AMD EPYC)."]}